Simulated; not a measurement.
{"formula": "Ag3TaTe4", "space_group": "P-43m", "property": "surface energy and band edges", "of": {"face": "(1 0 0)", "terminations": ["2 Te, with Ag2Ta at 1.56 Å beneath it as cut", "Ag, with 2 Te at 1.62 Å beneath it as cut"]}, "method": {"name": "r²SCAN+rVV10 on a slab", "program": "dft"}, "notes": ["The cut breaks 5.0 Ag–Te (2.73 Å) bonds per nm², besides 2.5 Ag–Ta (3.18 Å) contacts, for the two new faces together.", "The slab's two sides differ, so its energy and stress are their means, and any pair of numbers is in the order of the terminations.", "The slab is bare and stoichiometric. A learned potential (PET-OMat) chose its cut.", "The values leave out spin–orbit coupling.", "The remaining notes are on the crystal's structure and ground state.", "r²SCAN+rVV10 puts Cu's and Ag's filled d levels too high, so such a compound's gap is typically 0.6 to 1.1 eV too narrow, and can close.", "With spin–orbit coupling a gap in r²SCAN+rVV10 is usually too narrow, so it needn't be nearer the real one than the gap without."], "caution": "Some of these results are doubtful; see the notes after them.", "values": {"mean_surface_energy_J_per_m2": null, "ionisation_energy_eV": null, "electron_affinity_eV": null}, "structure": {"cell": {"a": 6.353}, "sites": [["Ag", "3c", 0, 0.5, 0.5], ["Ta", "1b", 0.5, 0.5, 0.5], ["Te", "4e", 0.2548, 0.2548, 0.2548]], "relaxed_in": "r²SCAN+rVV10", "starting_structure": "a calculated one from the Alexandria database", "slab": {"atoms": 24, "thickness_A": 19.1, "surface_cell": {"a": 6.35, "b": 6.35, "gamma": 90.0}}}, "ground_state": {"method": "r²SCAN+rVV10", "program": "dft", "energy_above_hull_meV_per_atom": 0, "magnetic_order": "none"}, "notes_on_the_results": {"notes": ["As cut, the slab has an electric field inside, from a polar cut or from charge that passes between its sides, and it wasn't relaxed. Another termination of this face needn't have one. Such a field tilts a slab's levels, and makes its energy depend on its thickness. So its figures are unreliable, and none is given as a value."], "on_the_method": {"known_error": "None applies, since it gives no value."}}, "run_times": {"this_property": ["The learned potential PET-OMat, first guess at the structure, which DFT may not use (8 atoms): 8 s on 4 vCPUs (Intel Xeon).", "The learned potential PET-OMat, screening and relaxations of candidate slabs, 3 runs (at most 128 atoms): from 35 s (1 face) to 3.7 min (8 faces) on 16 vCPUs, summing to 5.2 min.", "r²SCAN+rVV10 single point, 10 runs (cell with vacuum): from 18 s (32 atoms, 9 k-points) to 62 s (24 atoms, 81 k-points) on 16 vCPUs (AMD EPYC), summing to 6.4 min.", "r²SCAN+rVV10 single point, 9 runs: from 8 s (8 atoms, 4×4×4 k-mesh) to 1.9 min (8 atoms, 882 k-points) on 4 vCPUs (AMD EPYC), summing to 5.1 min.", "r²SCAN+rVV10 relaxation in a fixed cell, 7 runs (cell with vacuum): from 20 s (24 atoms, 4 k-points, 6 steps) to 50 s (40 atoms, 25 k-points, 4 steps) on 16 vCPUs (AMD EPYC), summing to 4.0 min.", "r²SCAN+rVV10 single point with band energies, 3 runs (cell with vacuum): from 60 s (48 atoms, 9 k-points, bands at 10 k-points) to 99 s (40 atoms, 12 k-points, bands at 20 k-points) on 16 vCPUs (AMD EPYC), summing to 3.7 min.", "r²SCAN+rVV10 single point with band energies, 2 runs (8 atoms, bands at 1 k-point): 8 s (54 k-points) and 8 s (32 k-points) on 4 vCPUs (AMD EPYC).", "HSE06 single point with band energies (8 atoms, 54 k-points, bands at 2 k-points): 20 s on 16 vCPUs (AMD EPYC).", "HSE06 single point, 3 runs (cell with vacuum): from 56 s (24 atoms, 4 k-points) to 2.0 min (24 atoms, 9 k-points) on 16 vCPUs (AMD EPYC), summing to 4.1 min.", "Together these used 6.7 vCPU-hours.", "These runs were for 4 cuts of its faces together."]}}